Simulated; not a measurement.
{"formula": "Sr4CoO6", "space_group": "R-3c", "property": "magnetic ground state among collinear orders", "method": {"name": "r²SCAN+U (U = 2.3 eV on Co)", "program": "dft", "known_error": "On oxides and halides with a U in our tests, it told rightly whether a magnet has a net moment or is an antiferromagnet in 158 of 184, missed measured ordered moments by 0.3 μB on average, and gave an order to 10 of 11 that really have none. Its competing phases and elements may have used one too. Put on one zero, their energies agreed within 0.13 meV per atom in nine of ten, but about one magnetic run in fifty ended in another state."}, "notes": ["The moments are spins alone, and a site's is that within a sphere whose radius is about 0.4 of its atom's shortest bond.", "In our tests on oxides, the gap in r²SCAN with a U missed measured ones by 0.5 eV on average, and was about as often too wide as too narrow."], "caution": "Some of these results are doubtful; see the notes after them.", "values": {"magnetic_order": "ferromagnetic", "kind_of_order_is_decided_in_this_method": false, "net_moment_μB_per_formula_unit": 1.0, "magnetisation_T": 0.074, "site_moments_μB": {"Co": 1.18, "O": -0.04}, "list_of_orders": [{"order": "spins opposed in half of the Co–Co pairs at 5.88 Å and 1/3 at 6.80 Å", "energy_meV_per_magnetic_atom": -0.3}, {"order": "spins opposed in 1/3 of the Co–Co pairs at 5.88 Å and 2/3 at 6.80 Å", "energy_meV_per_magnetic_atom": -0.1}, {"order": "spins opposed in 2/3 of the Co–Co pairs at 5.88 Å and 2/3 at 6.80 Å", "energy_meV_per_magnetic_atom": -0.1}, {"order": "parallel spins", "energy_meV_per_magnetic_atom": 0}, {"order": "spins opposed in all of the Co–Co pairs at 5.88 Å and none at 6.80 Å", "energy_meV_per_magnetic_atom": 0.3}]}, "structure": {"cell": {"a": 9.593, "c": 11.82}, "sites": [["Sr", "6a", 0, 0, 0.25], ["Sr", "18e", 0.3703, 0, 0.25], ["Co", "6b", 0, 0, 0], ["O", "36f", 0.0244, 0.1777, 0.4048]], "relaxed_in": "r²SCAN+U (U = 2.3 eV on Co)", "starting_structure": "a guess, made by putting other elements into another crystal's structure, and relaxing or resizing it with learned potentials"}, "ground_state": {"method": "r²SCAN+U", "program": "dft", "energy_above_hull_meV_per_atom": 20}, "notes_on_the_results": {"notes": ["By their coarse meshes of k-points, the list's energies can be several meV off.", "The lowest orders that were compared lie within 1 meV per magnetic atom of each other, so in this method the crystal would order only below about 10 K, if at all, unless other pairs of spins couple more strongly.", "The magnetic order is undecided, since the lowest states are too close to rank with confidence. One of them has opposed spins and no net moment, and the values are for another.", "No state is clearly lower than this one, of those found from 12 collinear starts. The list's distances and energies, per Co, are from rougher runs with fewer k-points, on the structure relaxed from parallel spins. With the full k-points, and relaxed only where that promised a gain, the best other state lies 0.3 meV per Co lower. That is so slight that parallel spins are shown by convention. The gap depends on the order: in r²SCAN+U and on the same k-points, another state, with opposed spins and no net moment, has a gap that is 0.12 eV wider. In the rougher runs, an opposed order at +0.1 meV per Co has a gap in r²SCAN+U that is 0.19 eV wider than parallel spins'. The list leaves out further states, from +0.1 up.", "The electrons with a U may settle in several states, and this is the lowest that a search found in this cell. The orbitals with a U have less symmetry than the starting structure, and the atoms were free to follow. With parallel spins, the high-spin state, with moments of up to 3.2 μB, lies 76 meV per atom higher."]}}